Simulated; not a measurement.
{"formula": "MgSeO4·H2O", "space_group": "C2/c", "property": "dielectric response", "method": {"name": "r²SCAN perturbation theory, at 0 K", "program": "dft"}, "notes": ["Harmonic stretches of bonds to H lie several per cent above the real ones.", "Any group that turns in the real crystal, and would add to the static permittivity, is held here in one orientation.", "The indices and the reflectance, at normal incidence, hold well below the gap and above the vibrations, and the polarisability is by Clausius and Mossotti's relation. A single permittivity is a mean over directions, and the single index and the reflectance follow from the mean electronic permittivity. The principal indices are listed lowest first, and the birefringence is their spread.", "Tensors have x along a and y in the plane of a and b, and a Born tensor is that of the atom at its site's listed position, with a row for each direction of the field. An element's sites are numbered in the structure's order.", "The listed frequencies are harmonic, at Γ and transverse, with each degenerate set given once. Stability away from Γ wasn't calculated.", "The remaining notes are on the crystal's structure and ground state.", "The gap in r²SCAN is typically 20 to 30% too narrow, by our tests."], "structure": {"cell": {"a": 6.954, "b": 8.146, "c": 7.629, "beta": 116.55}, "sites": [["Mg", "4c", 0.25, 0.25, 0], ["H", "8f", 0.0807, 0.0514, 0.7026], ["Se", "4e", 0, 0.4162, 0.25], ["O", "4e", 0, 0.8759, 0.25], ["O", "8f", 0.0176, 0.3029, 0.0815], ["O", "8f", 0.2165, 0.4669, 0.8496]], "relaxed_in": "r²SCAN", "starting_structure": "a calculated one from the Materials Project"}, "values": {"static_permittivity": 5.82, "electronic_permittivity": 2.59, "ionic_permittivity": 3.23, "refractive_index": 1.61, "principal_refractive_indices": [1.58, 1.589, 1.655], "birefringence": 0.075, "reflectance_below_the_gap": 0.054, "electronic_polarisability_Å3_per_formula_unit": 7.98, "static_permittivity_tensor": [[6.74, 0, 0.4], [0, 4.88, 0], [0.4, 0, 5.83]], "electronic_permittivity_tensor": [[2.72, 0, -0.06], [0, 2.52, 0], [-0.06, 0, 2.51]], "born_charges_e": [{"site": "Mg", "mean": 2.25, "tensor": [[2.18, -0.36, 0.08], [-0.34, 2.38, -0.16], [-0.47, -0.15, 2.19]]}, {"site": "H", "mean": 0.68, "tensor": [[1.19, -0.39, -0.17], [-0.21, 0.41, 0.05], [-0.06, 0, 0.43]]}, {"site": "Se", "mean": 3.28, "tensor": [[3.51, 0, -0.29], [0, 3.06, 0], [-0.13, 0, 3.29]]}, {"site": "O1", "mean": -1.23, "tensor": [[-1.67, 0, 0.07], [0, -0.89, 0], [0.01, 0, -1.14]]}, {"site": "O2", "mean": -1.37, "tensor": [[-1.47, 0.35, 0.44], [0.39, -1.26, -0.35], [0.49, -0.32, -1.39]]}, {"site": "O3", "mean": -1.45, "tensor": [[-1.74, 0.27, -0.21], [0.2, -1.42, 0.4], [-0.14, 0.4, -1.2]]}], "infrared_active_frequencies_cm-1": [117, 117, 187, 206, 208, 250, 286, 291, 326, 333, 337, 345, 376, 427, 463, 463, 478, 696, 840, 853, 914, 922, 933, 958, 1637, 3281, 3304], "permittivity_that_each_adds": [0.08, 0.05, 0.47, 0.03, 0.04, 0.34, 0.3, 0.21, 0.03, 0.35, 0.07, 0.01, 0.19, 0.09, 0.03, 0.03, 0.33, 0.11, 0.2, 0.06, 0.03, 0.07, 0.01, 0.05, 0.01, 0.04, 0.01], "other_optical_frequencies_cm-1": [58, 110, 117, 172, 217, 223, 249, 253, 306, 322, 402, 433, 452, 455, 687, 849, 856, 900, 918, 948, 982, 1626, 3286, 3288], "highest_polar_longitudinal_frequency_cm-1": 3360}, "ground_state": {"method": "r²SCAN", "program": "dft", "energy_above_hull_meV_per_atom": 0, "magnetic_order": "none"}, "notes_on_the_results": {"notes": ["Of the 3.23 that the ions add to the mean permittivity, 0.47 comes from the vibration at 187 cm⁻¹ (kinetic energy 52% Mg and 37% O), 0.35 from that at 333 cm⁻¹ (48% O and 42% Mg) and 0.34 from that at 250 cm⁻¹ (73% O and 17% H). The polar vibrations' mean frequency, weighted by what each adds and taken over inverse squares, is 286 cm⁻¹. That leaves out those under 117 cm⁻¹, which together add only 0.08.", "The lowest optical vibration's kinetic energy is 74% O and 25% Se, and the highest one's 96% H.", "The structure's symmetry forbids piezoelectricity."], "on_the_method": {"known_error": "In our tests against measurements, in r²SCAN, electronic permittivities of main-group and closed-shell compounds were typically 4% too high (65 crystals), and static ones under 20 were 4% off (85, mostly measured at room temperature), but no tested crystal was molecular or hydrogen-bonded."}}, "run_times": {"this_property": ["r²SCAN DFPT Γ-point phonons, permittivity and Born charges with their ground state (18 atoms, 48 k-points, further k-points of its own for the field's response): 25 s on 16 vCPUs (AMD EPYC)."]}}